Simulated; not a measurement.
{"formula": "La6CBi2", "space_group": "Fm-3m", "property": "magnetic ground state among collinear orders", "method": {"name": "r²SCAN+rVV10", "program": "dft", "known_error": "On metals with no moment on V to Ni or in an f shell in our tests, it told rightly whether a magnet has a net moment or is an antiferromagnet in 4 of 7, gave moments to 7 of 18 that have no magnetic order, and made weak magnets' moments several times too large. Its competing phases and elements may have used any of our builds. Put on one zero, their energies agreed within 0.13 meV per atom in nine of ten, but about one magnetic run in fifty ended in another state."}, "notes": ["The moments are spins alone, and a site's is that within a sphere whose radius is about 0.4 of its atom's shortest bond.", "The values with spin–orbit coupling rest on a further run, with no atom moved and the spins started along c. All the others leave it out.", "The polarisation is averaged over about 0.1 eV."], "caution": "Some of these results are doubtful; see the notes after them.", "values": {"magnetic_order": "ferromagnetic", "kind_of_order_is_decided_in_this_method": false, "net_moment_μB_per_formula_unit": 2.91, "magnetisation_T": 0.13, "site_moments_μB": {"La": 0.12}, "spin_polarisation_at_fermi_level_percent": 10, "with_spin_orbit": {"net_spin_moment_μB_per_formula_unit": 1.9}, "without_it_on_the_same_k_points": {"net_spin_moment_μB_per_formula_unit": 1.8}, "list_of_orders": [{"order": "parallel spins", "energy_meV_per_magnetic_atom": 0}, {"order": "no moments", "energy_meV_per_magnetic_atom": 16.8}]}, "structure": {"cell": {"a": 10.227}, "sites": [["La", "24e", 0.247, 0, 0], ["C", "4a", 0, 0, 0], ["Bi", "8c", 0.25, 0.25, 0.25]], "relaxed_in": "r²SCAN+rVV10", "starting_structure": "a calculated one from the Alexandria database"}, "ground_state": {"method": "r²SCAN+rVV10", "program": "dft", "energy_above_hull_meV_per_atom": 74}, "notes_on_the_results": {"notes": ["By their coarse meshes of k-points, the list's energies can be several meV off.", "In a separate calculation of its elastic constants at 0 K, a strain lowered the structure's energy, so it came out mechanically unstable. These values are for it undistorted.", "The magnetic order is undecided, since a rougher run with opposed spins, which are slight within the atomic spheres, ended near or below parallel spins and wasn't followed up. The values are for the lowest of the other states. DFT often gives a metal weak moments that the real one lacks, so this one's may not be real.", "No state is clearly lower than this one, of those found from seven collinear starts. The list's distances and energies, per La, are from rougher runs with fewer k-points, on the structure relaxed from parallel spins. With the two compared states relaxed and with the full k-points, the best other state lies 14.5 meV per La higher. Most of the moment lies outside the spheres of the atoms that count as magnetic, so these energies aren't couplings between those atoms' spins. One rougher run, whose opposed spins are slight within the atomic spheres, ended 0.4 meV per La above parallel spins, and isn't counted among the other states. So parallel spins may lead by less or not at all.", "Its states at the Fermi level have no value with spin–orbit coupling, since the ground state and the further runs with it and without it don't all have the same net moment, which may or may not be the coupling's doing."]}}